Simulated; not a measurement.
{"case": "Bi in place of Si at the interface of NiSi₂(001) on Si(001)", "method": "The results below are calculated by density functional theory, and not measured. Each follows the name of its functional. The learned potential PET-MAD relaxed 165 starting structures. From its lowest and displacements of the best, r²SCAN in our DFT code (PAW, 500 eV, Gaussian smearing of 0.1 eV) relaxed 16 to 0.02 eV/Å on a shifted 3×3 k-mesh, and gave the listed sites' values on 6×6. The slab has a dipole correction. Its two ends are held, at the distance that PET-MAD's relaxation or else the clean cell gave, unless r²SCAN's stress across it was over 0.3 GPa and so reset that. HSE06, also in our DFT code, ran on the whole cell at r²SCAN's structures. Its value is its difference from r²SCAN on 4×4, added to r²SCAN's. Taking that on 3×3 instead moves the energies and shifts that are given by up to 0.06 eV. For 4 of HSE06's sites our DFT code warned that a state with a gap or unpaired electrons might lie lower, which wasn't pursued. Band edges are the bulk crystal's in the same functional, placed in the cell by the potential at its atoms. For the lower density, only each region's lowest site, and any undistorted rival of a distorted one, were relaxed again by r²SCAN in a wider cell, with spin where they had it and values on 3×3. The meshes leave a change of under about 0.03 eV between the densities unresolved. A site has spin only where a moment is given. Nothing has spin–orbit coupling.", "check_against_measurements": "This method failed its check against measurements: r²SCAN missed 14 segregation and partition energies at silicides and germanides by 0.46 eV (root mean square), against 0.28 eV for guessing zero, though nearly all of those rest on one study each and about half weren't at equilibrium. Its shifts at the lowest site missed 22 measured changes in the effective barrier, mostly at unknown densities of dopant, by 0.26 eV, against 0.29 eV for guessing no change, and had the right sign for only 11 of the 15 that were 0.1 eV or more. No measurement tested the segregation energy from the semiconductor's interior, which site is lowest, the barriers themselves, or any value in HSE06 or at the lower density.", "numerical_checks": "In 24 cases at contacts, r²SCAN single points in VASP came within 0.08 eV of our DFT code's for one segregation energy each and any shift, and a finer k-mesh moved those by up to 0.04 eV. A longer search found no lower site for that energy but for a form of Se in Si that only a dense sheet can take. A slab thinner by a fifth moved four dopants' energies at one contact by up to 0.07 eV from the semiconductor's interior and 0.13 eV from the metal's.", "limits": "This is one ordered interface at 0 K, with one dopant atom in each cell. It has no steps, dislocations, vacancies, clusters or second phases, which can dominate a real sample, and nothing tests whether so much of the dopant would dissolve.", "interface": "Calculated figures here are r²SCAN's, unless another method is named. NiSi₂ (fluorite type, space group Fm-3m, with a = 5.39 Å before straining) is laid with its (001) face on Si(001), and its [1 0 0] direction along the semiconductor's [1 0 0]. The semiconductor has r²SCAN's own lattice, and the contact is strained to fit it, by +1.1% both along that direction and across it. The Si ends in a plane of 4 Si, with 2 bonds between those atoms. The next plane has 4 Ni, and the one over it 8 Si. The bonds from the semiconductor to the contact, up to 1.2 times the sum of the covalent radii, are 12 Si–Ni of 2.35 to 2.36 Å and 4 Si–Si of 2.52 Å. Each Ni atom at the interface has seven Si neighbours. The slab has 30 Å of the semiconductor under 16 Å of the contact. The contact's far face is held on the strained crystal's sites, and is bare. Hydrogen closes every bond of the semiconductor's far face. The learned potential PET-MAD searched over where each crystal ends and how the two lie, with single atoms of Ni and Si added or removed, and r²SCAN relaxed 7 of its lowest structures. The lowest of those was taken. Short anneals with that potential then found no lower arrangement of the same atoms. The search may have missed a lower structure, and kept only abrupt ones, so any mixing or further reaction of the two crystals is left out. The structure wasn't compared with a measured one.", "definitions": "The segregation energy is that of the cell with Bi on the lowest site found at the interface, less that with it on the lowest found in one side's interior, both in place of Si. It is negative where the dopant prefers the interface, which reaches from about 3.8 Å under the boundary to 3.8 Å over it. The boundary is the height at which Si, below, meets NiSi₂. The energies in sites count from that lowest site at the interface. Every cell is neutral and has one dopant, so in an interior too the dopants form a sheet. Its carriers can pass to the other side, 1 to 2 nm away, so that reference isn't a bulk crystal's at a set Fermi level. The shift is the doped cell's barrier for electrons less the clean cell's, from the electrostatic potential at the deep atoms of each side, so that it includes any band bending in the first 1 to 2 nm. The barrier for holes changes by as much the other way. A barrier lies between the Fermi level and a band edge of bulk Si, and is negative where the Fermi level is in that band. Bi was also tried in place of Ni or as an interstitial, with DFT only where the potential put that near the lowest. Sites that replace different atoms are compared at the chemical potentials that the crystals Si and NiSi₂ set.", "warnings": ["Some of these results are doubtful; see the notes after them."], "dopant_density_in_1e14_per_cm2": 1.69, "segregation_energy_eV": {"from the interior of Si": {"r2SCAN": -0.14, "HSE06": -0.18}, "from the interior of NiSi₂": {"r2SCAN": -1.62, "HSE06": -1.45}}, "electron_barrier_shift_eV": {"r2SCAN": -0.25, "HSE06": -0.35}, "lowest_site_at_the_interface": {"relaxed_in": "r2SCAN", "place": "the third atomic layer of Si", "sort": "in place of Si", "height_over_the_boundary_A": -3.2, "neighbours": "4 Si at 2.61 to 2.65 Å", "replaces_atom": 86}, "partition_energy_eV": {"inside NiSi₂ less inside Si": {"r2SCAN": 1.48, "HSE06": 1.27}}, "barriers_eV": {"r2SCAN": {"clean": {"for electrons": 0.22, "for holes": 0.56}, "doped": {"for electrons": -0.03, "for holes": 0.81}}, "HSE06": {"clean": {"for electrons": 0.33, "for holes": 0.82}, "doped": {"for electrons": -0.02, "for holes": 1.17}}}, "at_a_lower_density_in_r2SCAN": {"dopant_density_in_1e14_per_cm2": 0.84, "segregation_energy_eV": {"from the interior of Si": -0.22, "from the interior of NiSi₂": -1.61}, "electron_barrier_shift_eV": -0.22, "neighbours_at_the_interface": "4 Si at 2.62 to 2.67 Å"}, "sites": [{"relaxed_in": "r2SCAN", "place": "the interior of Si", "sort": "in place of Si", "height_over_the_boundary_A": -16.7, "neighbours": "4 Si at 2.64 Å", "replaces_atom": 43, "counts_as_the_interface": false, "energy_eV": {"r2SCAN": 0.14, "HSE06": 0.18}, "raises_the_upper_ends_levels_against_the_lowers_by_eV": {"r2SCAN": 0.3}}, {"relaxed_in": "r2SCAN", "place": "the seventh atomic layer of Si", "sort": "in place of Si", "height_over_the_boundary_A": -8.6, "neighbours": "4 Si at 2.64 Å", "replaces_atom": 60, "counts_as_the_interface": false, "energy_eV": {"r2SCAN": 0.1}, "raises_the_upper_ends_levels_against_the_lowers_by_eV": {"r2SCAN": 0.22}}, {"relaxed_in": "r2SCAN", "place": "the third atomic layer of Si", "sort": "in place of Si", "height_over_the_boundary_A": -3.2, "neighbours": "4 Si at 2.61 to 2.65 Å", "replaces_atom": 86, "counts_as_the_interface": true, "energy_eV": {"r2SCAN": 0.0, "HSE06": 0.0}, "electron_barrier_shift_eV": {"r2SCAN": -0.25, "HSE06": -0.35}}, {"relaxed_in": "r2SCAN", "place": "the third atomic layer of Si", "sort": "in place of Si", "height_over_the_boundary_A": -3.2, "neighbours": "4 Si at 2.60 to 2.62 Å", "replaces_atom": 90, "counts_as_the_interface": true, "energy_eV": {"r2SCAN": 0.11, "HSE06": 0.12}, "electron_barrier_shift_eV": {"r2SCAN": -0.24, "HSE06": -0.33}}, {"relaxed_in": "r2SCAN", "place": "the second atomic layer of Si", "sort": "in place of Si", "height_over_the_boundary_A": -2.0, "neighbours": "4 Si at 2.65 to 2.68 Å and 1 Ni at 2.66 Å", "replaces_atom": 87, "counts_as_the_interface": true, "energy_eV": {"r2SCAN": 0.19}, "electron_barrier_shift_eV": {"r2SCAN": -0.15}}, {"relaxed_in": "r2SCAN", "place": "the first atomic layer of Si", "sort": "in place of Si", "height_over_the_boundary_A": -0.9, "neighbours": "2 Ni at 2.62 Å and 4 Si at 2.64 to 2.90 Å", "replaces_atom": 88, "counts_as_the_interface": true, "energy_eV": {"r2SCAN": 0.53}, "electron_barrier_shift_eV": {"r2SCAN": -0.2}}, {"relaxed_in": "r2SCAN", "place": "the second atomic layer of NiSi₂", "sort": "in place of Si", "height_over_the_boundary_A": 1.3, "neighbours": "4 Ni at 2.55 to 2.69 Å and 4 Si at 2.88 Å", "replaces_atom": 110, "moved_off_that_site_A": 0.4, "counts_as_the_interface": true, "energy_eV": {"r2SCAN": 0.31}, "electron_barrier_shift_eV": {"r2SCAN": -0.1}}, {"relaxed_in": "r2SCAN", "place": "the interior of NiSi₂", "sort": "in place of Si", "height_over_the_boundary_A": 9.7, "neighbours": "4 Ni at 2.52 to 2.54 Å and 6 Si at 2.83 to 2.84 Å", "replaces_atom": 132, "counts_as_the_interface": false, "energy_eV": {"r2SCAN": 1.62, "HSE06": 1.45}}], "change_in_an_electrons_potential_energy": {"about": "In r²SCAN, with the dopant on that lowest site: the median over the other atoms in slices of 4 Å, against the deep atoms of Si.", "height_over_the_boundary_A": [-30, -26, -22, -18, -14, -10, -6, -2, 2, 6, 10, 14, 16], "eV": [0.01, 0.01, 0.0, -0.01, -0.04, -0.07, -0.2, -0.04, 0.17, 0.24, 0.25, 0.25, 0.25]}, "structures": {"about": "Cartesian positions in Å, both relaxed in r²SCAN. The doped one has the lowest site at the interface, and began from PET-MAD's relaxed structure. Atoms count from 1.", "cell": [[7.6993, 0.0, 0.0], [0.0, 7.6993, 0.0], [0.0, 0.0, 61.0305]], "boundary_z": 38.14, "held_atoms": [1, 2, 9, 10, 17, 18, 25, 26, 33, 34, 35, 36, 37, 38, 39, 40, 138, 139, 140, 150, 151, 152, 162, 163, 164, 174, 175, 176], "clean": ["Si 1.605 5.766 7.875", "Si 1.954 7.692 9.158", "Si 3.874 3.843 10.519", "Si 3.837 5.768 11.878", "Si 5.762 1.918 13.238", "Si 5.764 3.843 14.598", "Si 7.689 7.693 15.960", "Si 7.689 1.918 17.321", "Si 1.605 1.918 7.873", "Si 1.954 3.842 9.160", "Si 3.874 7.692 10.517", "Si 3.837 1.917 11.878", "Si 5.762 5.768 13.238", "Si 5.764 7.693 14.599", "Si 7.689 3.843 15.959", "Si 7.689 5.768 17.320", "Si 5.455 5.767 7.873", "Si 5.803 7.692 9.158", "Si 0.024 3.843 10.519", "Si 7.687 5.768 11.878", "Si 1.912 1.918 13.238", "Si 1.915 3.843 14.598", "Si 3.840 7.693 15.960", "Si 3.839 1.918 17.321", "Si 5.455 1.919 7.874", "Si 5.803 3.843 9.160", "Si 0.025 7.692 10.517", "Si 7.687 1.918 11.877", "Si 1.912 5.768 13.238", "Si 1.915 7.693 14.599", "Si 3.840 3.843 15.959", "Si 3.839 5.768 17.320", "H 0.132 5.765 7.675", "H 2.170 5.764 6.501", "H 2.172 1.920 6.500", "H 0.132 1.916 7.671", "H 3.982 5.768 7.669", "H 6.023 5.765 6.500", "H 3.982 1.919 7.673", "H 6.021 1.920 6.501", "Si 1.915 5.768 18.681", "Si 1.914 7.693 20.042", "Si 3.839 3.845 21.403", "Si 3.839 5.769 22.766", "Si 5.764 1.919 24.123", "Si 5.764 3.841 25.486", "Si 7.689 -0.001 26.847", "Si 7.689 1.920 28.216", "Si 1.914 5.770 29.558", "Si 1.915 7.683 30.930", "Si 3.839 3.857 32.290", "Si 1.915 1.919 18.682", "Si 1.914 3.844 20.042", "Si 3.839 7.692 21.403", "Si 3.839 1.919 22.762", "Si 5.764 5.769 24.128", "Si 5.764 7.696 25.486", "Si 7.689 3.841 26.847", "Si 7.689 5.769 28.200", "Si 1.914 1.920 29.580", "Si 1.915 3.857 30.930", "Si 3.839 7.684 32.290", "Si 5.764 5.768 18.681", "Si 5.764 7.692 20.042", "Si 7.689 3.845 21.403", "Si 7.689 5.769 22.766", "Si 1.914 1.919 24.123", "Si 1.914 3.841 25.486", "Si 3.839 -0.001 26.847", "Si 3.839 1.920 28.216", "Si 5.764 5.770 29.558", "Si 5.764 7.683 30.930", "Si 7.689 3.857 32.290", "Si 5.764 1.919 18.682", "Si 5.764 3.844 20.042", "Si 7.689 7.692 21.403", "Si 7.689 1.919 22.762", "Si 1.914 5.769 24.128", "Si 1.914 7.696 25.486", "Si 3.839 3.841 26.847", "Si 3.839 5.769 28.200", "Si 5.764 1.920 29.580", "Si 5.764 3.857 30.930", "Si 7.689 7.684 32.290", "Si 3.840 5.770 33.678", "Si 5.764 1.921 34.971", "Si 5.764 3.827 36.367", "Si 7.689 0.737 37.565", "Si 3.839 1.921 33.624", "Si 5.764 5.771 35.049", "Si 5.764 0.015 36.367", "Si 7.689 3.105 37.565", "Si 7.689 5.770 33.678", "Si 1.915 1.921 34.971", "Si 1.915 3.827 36.367", "Si 3.840 0.737 37.565", "Si 7.689 1.921 33.624", "Si 1.915 5.771 35.049", "Si 1.915 0.015 36.367", "Si 3.840 3.104 37.565", "Ni 1.915 0.035 38.733", "Si 3.840 7.684 39.985", "Si 1.915 1.921 40.026", "Ni 7.689 5.771 41.336", "Si 1.915 5.771 42.599", "Si 7.689 7.688 42.652", "Ni 5.764 3.857 43.964", "Ni 1.915 3.807 38.733", "Si 3.840 3.857 39.985", "Si 1.915 5.770 39.889", "Ni 7.689 1.921 41.373", "Si 1.915 1.921 42.646", "Si 7.689 3.854 42.652", "Ni 5.764 7.684 43.964", "Ni 5.764 0.035 38.733", "Si 7.689 7.684 39.985", "Si 5.764 1.921 40.026", "Ni 3.840 5.771 41.336", "Si 5.764 5.771 42.599", "Si 3.840 7.688 42.652", "Ni 1.915 3.857 43.964", "Ni 5.764 3.807 38.733", "Si 7.689 3.857 39.985", "Si 5.765 5.770 39.889", "Ni 3.840 1.921 41.373", "Si 5.764 1.921 42.646", "Si 3.840 3.854 42.652", "Ni 1.915 7.684 43.964", "Si 7.689 3.852 45.272", "Si 5.765 5.771 45.273", "Ni 3.840 1.921 46.573", "Si 5.765 1.921 47.893", "Si 3.840 3.845 47.899", "Ni 1.915 -0.001 49.179", "Si 3.840 7.697 50.515", "Si 1.915 1.921 50.517", "Ni 7.690 5.771 51.781", "Si 1.915 5.771 53.204", "Si 7.689 7.696 53.204", "Ni 5.765 3.846 54.531", "Si 7.689 7.689 45.272", "Si 5.764 1.921 45.265", "Ni 3.840 5.771 46.588", "Si 5.765 5.771 47.899", "Si 3.840 7.696 47.899", "Ni 1.915 3.843 49.179", "Si 3.840 3.844 50.515", "Si 1.915 5.771 50.514", "Ni 7.690 1.921 51.784", "Si 1.915 1.921 53.204", "Si 7.689 3.846 53.204", "Ni 5.765 7.695 54.531", "Si 3.840 3.852 45.272", "Si 1.915 5.771 45.273", "Ni 7.689 1.921 46.573", "Si 1.915 1.921 47.893", "Si 7.689 3.845 47.899", "Ni 5.765 -0.001 49.179", "Si 7.689 7.697 50.515", "Si 5.765 1.921 50.517", "Ni 3.840 5.771 51.781", "Si 5.765 5.771 53.204", "Si 3.840 7.696 53.204", "Ni 1.915 3.846 54.531", "Si 3.840 7.689 45.272", "Si 1.915 1.921 45.265", "Ni 7.689 5.771 46.588", "Si 1.915 5.771 47.899", "Si 7.689 7.696 47.899", "Ni 5.765 3.843 49.179", "Si 7.689 3.844 50.515", "Si 5.765 5.771 50.514", "Ni 3.840 1.921 51.784", "Si 5.765 1.921 53.204", "Si 3.840 3.846 53.204", "Ni 1.915 7.695 54.531"], "doped": ["Si 1.605 5.766 7.675", "Si 1.954 7.692 8.958", "Si 3.874 3.843 10.322", "Si 3.837 5.768 11.683", "Si 5.762 1.918 13.044", "Si 5.765 3.843 14.407", "Si 7.689 7.693 15.771", "Si 7.689 1.919 17.135", "Si 1.605 1.918 7.673", "Si 1.954 3.842 8.960", "Si 3.874 7.692 10.320", "Si 3.837 1.917 11.682", "Si 5.762 5.768 13.045", "Si 5.765 7.693 14.408", "Si 7.689 3.843 15.771", "Si 7.688 5.768 17.133", "Si 5.455 5.767 7.673", "Si 5.803 7.692 8.958", "Si 0.025 3.843 10.321", "Si 7.687 5.768 11.683", "Si 1.913 1.918 13.045", "Si 1.915 3.843 14.408", "Si 3.840 7.693 15.771", "Si 3.840 1.919 17.135", "Si 5.455 1.919 7.675", "Si 5.803 3.843 8.961", "Si 0.025 7.692 10.320", "Si 7.687 1.917 11.682", "Si 1.913 5.768 13.046", "Si 1.915 7.693 14.409", "Si 3.840 3.843 15.771", "Si 3.840 5.768 17.133", "H 0.132 5.765 7.475", "H 2.170 5.764 6.301", "H 2.172 1.920 6.300", "H 0.132 1.916 7.471", "H 3.982 5.768 7.469", "H 6.023 5.765 6.301", "H 3.982 1.919 7.473", "H 6.021 1.920 6.301", "Si 1.915 5.768 18.494", "Si 1.914 7.691 19.858", "Si 3.837 3.846 21.224", "Si 3.838 5.769 22.591", "Si 5.764 1.919 23.935", "Si 5.764 3.835 25.304", "Si 7.681 0.005 26.675", "Si 7.685 1.920 28.058", "Si 1.913 5.771 29.330", "Si 1.914 7.647 30.732", "Si 3.811 3.897 32.127", "Si 1.915 1.919 18.498", "Si 1.915 3.845 19.859", "Si 3.837 7.691 21.223", "Si 3.835 1.919 22.582", "Si 5.764 5.769 23.952", "Si 5.764 7.703 25.304", "Si 7.680 3.835 26.675", "Si 7.669 5.769 28.016", "Si 1.915 1.921 29.423", "Si 1.915 3.894 30.731", "Si 3.810 7.640 32.128", "Si 5.764 5.768 18.497", "Si 5.764 7.692 19.862", "Si 7.691 3.846 21.224", "Si 7.691 5.769 22.591", "Si 1.914 1.919 23.950", "Si 1.914 3.840 25.320", "Si 3.848 0.005 26.675", "Si 3.843 1.920 28.058", "Si 5.764 5.770 29.411", "Si 5.764 7.683 30.795", "Si 7.719 3.897 32.127", "Si 5.764 1.919 18.500", "Si 5.764 3.845 19.862", "Si 7.691 7.691 21.223", "Si 7.692 1.919 22.582", "Si 1.914 5.769 23.959", "Si 1.914 7.698 25.320", "Si 3.847 3.835 26.675", "Si 3.857 5.770 28.017", "Si 5.764 1.920 29.436", "Si 5.765 3.857 30.796", "Si 7.717 7.640 32.128", "Si 3.818 5.768 33.589", "Bi 5.763 1.920 34.859", "Si 5.763 4.017 36.483", "Si 7.686 0.730 37.556", "Si 3.628 1.919 33.362", "Si 5.764 5.770 34.943", "Si 5.765 -0.176 36.483", "Si 7.684 3.111 37.555", "Si 7.710 5.768 33.589", "Si 1.913 1.921 34.940", "Si 1.914 3.833 36.336", "Si 3.843 0.730 37.556", "Si 7.897 1.919 33.363", "Si 1.915 5.770 34.992", "Si 1.917 0.009 36.334", "Si 3.843 3.112 37.556", "Ni 1.915 0.033 38.695", "Si 3.826 7.681 39.981", "Si 1.915 1.917 39.995", "Ni 7.700 5.769 41.329", "Si 1.915 5.770 42.599", "Si 7.695 7.687 42.643", "Ni 5.765 3.853 43.951", "Ni 1.915 3.803 38.697", "Si 3.825 3.857 39.982", "Si 1.915 5.768 39.854", "Ni 7.698 1.919 41.359", "Si 1.915 1.920 42.639", "Si 7.695 3.852 42.643", "Ni 5.765 7.686 43.951", "Ni 5.764 0.029 38.757", "Si 7.704 7.682 39.980", "Si 5.765 1.923 40.025", "Ni 3.828 5.768 41.329", "Si 5.764 5.770 42.586", "Si 3.836 7.687 42.643", "Ni 1.915 3.853 43.963", "Ni 5.765 3.816 38.755", "Si 7.704 3.858 39.981", "Si 5.765 5.772 39.898", "Ni 3.830 1.919 41.359", "Si 5.765 1.920 42.627", "Si 3.835 3.851 42.643", "Ni 1.916 7.687 43.963", "Si 7.688 3.850 45.268", "Si 5.765 5.770 45.263", "Ni 3.843 1.921 46.572", "Si 5.765 1.921 47.893", "Si 3.841 3.845 47.895", "Ni 1.915 -0.002 49.175", "Si 3.840 7.697 50.513", "Si 1.915 1.921 50.514", "Ni 7.690 5.771 51.781", "Si 1.915 5.771 53.204", "Si 7.689 7.696 53.204", "Ni 5.765 3.846 54.531", "Si 7.688 7.691 45.268", "Si 5.765 1.920 45.258", "Ni 3.843 5.770 46.581", "Si 5.765 5.770 47.896", "Si 3.841 7.695 47.895", "Ni 1.915 3.844 49.175", "Si 3.840 3.845 50.513", "Si 1.915 5.771 50.512", "Ni 7.690 1.921 51.783", "Si 1.915 1.921 53.204", "Si 7.689 3.846 53.204", "Ni 5.765 7.695 54.531", "Si 3.842 3.849 45.268", "Si 1.915 5.770 45.270", "Ni 7.687 1.921 46.572", "Si 1.915 1.921 47.890", "Si 7.689 3.845 47.895", "Ni 5.765 -0.002 49.178", "Si 7.690 7.697 50.513", "Si 5.765 1.921 50.515", "Ni 3.839 5.771 51.781", "Si 5.765 5.771 53.204", "Si 3.840 7.696 53.204", "Ni 1.915 3.846 54.531", "Si 3.843 7.691 45.268", "Si 1.916 1.920 45.264", "Ni 7.688 5.770 46.582", "Si 1.915 5.770 47.893", "Si 7.688 7.695 47.895", "Ni 5.765 3.844 49.178", "Si 7.690 3.845 50.513", "Si 5.765 5.771 50.513", "Ni 3.840 1.921 51.784", "Si 5.765 1.921 53.204", "Si 3.840 3.846 53.204", "Ni 1.915 7.695 54.531"]}, "notes_on_the_results": {"warnings": ["In r²SCAN the Fermi level of the doped cell lies at or past a band edge of Si. Carriers then limit the shift, which depends on the method's gap and the slab's thickness.", "In HSE06 the Fermi level of the doped cell lies at or past a band edge of Si. Carriers then limit the shift, which depends on the method's gap and the slab's thickness."]}, "run_times": ["r²SCAN relaxation in our DFT code, 20 runs (176 to 352 atoms): 224 to 651 s each on 16 vCPUs (AMD EPYC).", "search of the dopant's sites with the learned potential PET-MAD (176 atoms): 716 s on 16 vCPUs (AMD EPYC).", "r²SCAN single point in our DFT code, 24 runs (176 to 352 atoms): 147 to 748 s each on 16 vCPUs (AMD EPYC).", "HSE06 single point in our DFT code, 5 runs (176 atoms): 569 to 759 s each on 60 vCPUs (AMD EPYC, Intel Xeon).", "HSE06 single point in our DFT code, 5 runs (176 atoms): 366 to 527 s each on 32 vCPUs (AMD EPYC).", "r²SCAN single point in our DFT code, 3 runs (352 atoms): 353 to 419 s each on 32 vCPUs (AMD EPYC).", "run in our DFT code that needed a larger machine (352 atoms): 606 s on 16 vCPUs (AMD EPYC).", "r²SCAN relaxation in our DFT code (352 atoms): 431 s on 32 vCPUs (AMD EPYC).", "r²SCAN band edges of a bulk crystal in our DFT code, 2 runs (2 atoms): 5 s each on 16 vCPUs (AMD EPYC).", "HSE06 band edges of a bulk crystal in our DFT code (2 atoms): 7 s on 16 vCPUs (AMD EPYC)."]}